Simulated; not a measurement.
{"formula": "Rb3GdO3", "space_group": "C2/m", "property": "band gap", "method": {"name": "HSE06, without phonons or spin–orbit coupling", "program": "dft", "known_error": "In our tests on 150 semiconductors to which it gave 1 to 4 eV, HSE06 missed the measured gap by 0.3 eV on average, and was up to about 1 eV too narrow in ionic ones."}, "notes": ["HSE06 with spin–orbit coupling isn't set up here for magnets.", "The remaining notes are on the crystal's structure and ground state.", "r²SCAN+rVV10 can choose the wrong magnetic order, or give one to a crystal that really has none."], "structure": {"cell": {"a": 7.73, "b": 12.125, "c": 7.11, "beta": 98.82}, "sites": [["Rb", "4g", 0, 0.1995, 0], ["Rb", "4h", 0, 0.2546, 0.5], ["Rb", "4i", 0.3585, 0, 0.1354], ["Gd", "4i", 0.1865, 0, 0.6444], ["O", "4i", 0.0932, 0, 0.3297], ["O", "8j", 0.1829, 0.3576, 0.2323]], "relaxed_in": "r²SCAN+rVV10", "starting_structure": "a calculated one, made by putting other elements into a structure from the Materials Project or the Crystallography Open Database and relaxing it with the learned potential PET-OMat"}, "values": {"band_gap_eV": 3.39, "gap_type": "direct", "valence_top_at": "Γ", "conduction_bottom_at": "Γ", "least_direct_gap_eV": 3.39, "band_gap_with_spin_orbit_eV": null}, "ground_state": {"method": "r²SCAN+rVV10", "program": "dft", "energy_above_hull_meV_per_atom": 80, "band_gap_eV": 2.35, "magnetic_order": "antiferromagnetic"}, "notes_on_the_results": {"notes": ["The remaining notes are on the crystal's structure and ground state.", "Another structure of this formula, one built by analogy in space group P2_1/c, lies 13 meV per atom below the crystal."]}, "run_times": {"this_property": ["HSE06 single point with band energies (14 atoms, 3×3×3 k-mesh, bands at 6 k-points, spin-polarised): 58 s on 16 vCPUs (AMD EPYC)."]}}